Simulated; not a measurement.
{"formula": "Mg2GaO2(BO3)", "space_group": "Pbam", "property": "band gap under pressure", "method": {"name": "r²SCAN, from cells of slightly less and more volume with the shape and atoms relaxed, at 0 K", "program": "dft", "known_error": "In our tests of r²SCAN on nine mostly stiff crystals without moments, the gap's dE/d ln V was on average 1.0 eV from the measured one and its dE/dP 7 meV per GPa, though a soft crystal's error per GPa can be many times that."}, "notes": ["The remaining notes are on the crystal's structure and ground state.", "The gap in r²SCAN is typically 20 to 30% too narrow, by our tests."], "caution": "Some of these results are doubtful; see the notes after them.", "structure": {"cell": {"a": 9.226, "b": 12.252, "c": 2.969}, "sites": [["Mg", "2a", 0, 0, 0], ["Mg", "2d", 0, 0.5, 0.5], ["Mg", "4g", 0.0012, 0.2812, 0], ["Ga", "4h", 0.2392, 0.1159, 0.5], ["B", "4h", 0.2278, 0.8601, 0.5], ["O", "4g", 0.1104, 0.1431, 0], ["O", "4g", 0.1199, 0.577, 0], ["O", "4h", 0.1238, 0.358, 0.5], ["O", "4h", 0.1502, 0.9568, 0.5], ["O", "4h", 0.1515, 0.7622, 0.5]], "relaxed_in": "r²SCAN", "starting_structure": "a guess, made by putting other elements into another crystal's structure, and relaxing or resizing it with learned potentials"}, "values": {"gap_slope_with_pressure_meV_per_GPa": null, "gap_slope_with_log_volume_eV": null, "least_direct_gap_slope_with_log_volume_eV": -8.52, "hydrostatic_bulk_modulus_GPa": 173}, "ground_state": {"method": "r²SCAN", "program": "dft", "energy_above_hull_meV_per_atom": 0, "band_gap_eV": 5.06, "magnetic_order": "none"}, "notes_on_the_results": {"notes": ["With 2% less and more volume (steps of 0.02 in ln V), and the shape and atoms relaxed, the pressure changes by +3.61 and −3.31 GPa, which is a bulk modulus of 173 GPa. Each 1% of volume changes a by 0.30%, b by 0.31% and c by 0.39%.", "The r²SCAN gap changes by +172 meV when squeezed and by −195 meV when stretched. Those make no single slope, as the top of the valence bands moves to another k-point when squeezed. The squeezed side alone gives a dE/d ln V of −8.62 eV and the stretched side −9.75, and neither counts as a result.", "The least direct gap changes by +171 meV when squeezed and by −170 meV when stretched, so its dE/d ln V is −8.52 eV and its dE/dP is 49.3 meV per GPa."]}, "run_times": {"this_property": ["r²SCAN relaxation in a fixed cell, 6 runs (36 atoms, 108 k-points): from 13 s (1 step) to 31 s (3 steps) on 16 vCPUs (AMD EPYC), summing to 2.5 min.", "r²SCAN single point with band energies, 3 runs (36 atoms, 28 k-points): from 8 s (bands at 34 k-points) to 10 s (bands at 33 k-points) on 16 vCPUs (AMD EPYC), summing to 27 s.", "Together these used 47 vCPU-minutes."]}}